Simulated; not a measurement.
{"material": "amorphous Sn₇₄Zn₁₇Ge₉ oxide", "nominal_atomic_percent": {"Ge": 3.18, "O": 64.66, "Sn": 26.15, "Zn": 6.01}, "how_its_cells_were_made": "The learned potential PET-MAD-S 1.6 cooled 6 melts of about 100 atoms (starting temperature 3200 to 3700 K) at 71 to 82 K/ps, with its pressure corrected to DFT's, to 45% of their starting temperature, and then to 300 K in a few ps. VASP, in r²SCAN+rVV10 without spin, then relaxed each glass's atoms and volume at 0 K. Springs kept the hot anions from pairing. So fast a quench leaves more disorder than a real glass has, and the composition may really crystallise or unmix.", "cell": "Number 5 of 6. One cell's values scatter about the glass's.", "atoms_in_the_cell": {"Ge": 4, "O": 66, "Sn": 26, "Zn": 6}, "structure": {"method": "A learned potential's quench, last relaxed in r²SCAN+rVV10 by our DFT code.", "cubic_cell_side_angstrom": 10.937, "positions_angstrom": {"Ge": [[10.15, 10.49, 10.34], [2.94, 7.42, 8.18], [2.75, 7.37, 2.9], [9.75, 8.79, 7.44]], "O": [[1.73, 7.83, 1.5], [9.62, 7.18, 8.25], [5.55, 1.18, 10.17], [3.67, 1.41, 6.76], [9.38, 4.54, 9.57], [0.09, 3.95, 7.77], [7.48, 5.18, 2.16], [3.51, 10.87, 9.11], [3.98, 6.56, 1.61], [8.94, 6.78, 0.33], [1.62, 3.55, 5.61], [6.1, 3.03, 8.03], [10.89, 10.16, 7.11], [9.36, 3.5, 1.19], [4.39, 8.58, 7.79], [7.29, 3.05, 10.81], [8.01, 0.76, 5.17], [5.99, 2.47, 5.6], [3.44, 3.02, 9.06], [1.11, 1.59, 8.21], [7.31, 9.3, 3.69], [9.01, 1.7, 8.1], [2.86, 5.78, 3.77], [8.0, 8.86, 6.97], [5.21, 10.68, 4.72], [2.05, 4.57, 1.28], [1.5, 0.18, 3.9], [2.66, 1.23, 0.79], [0.67, 3.24, 10.58], [7.35, 10.73, 1.44], [7.09, 2.45, 2.93], [10.36, 8.18, 5.81], [6.33, 5.57, 10.49], [8.49, 6.16, 4.46], [4.79, 0.41, 2.23], [6.34, 5.85, 7.52], [6.48, 7.9, 1.66], [0.23, 5.62, 5.57], [3.88, 2.76, 3.43], [3.74, 4.45, 6.67], [9.85, 3.62, 3.8], [0.61, 6.43, 10.51], [3.94, 8.59, 3.57], [1.66, 8.53, 8.54], [1.81, 5.93, 7.93], [9.52, 8.01, 2.77], [9.46, 1.15, 10.6], [10.57, 1.74, 5.73], [0.88, 10.63, 10.09], [6.53, 8.17, 9.58], [6.46, 0.25, 7.34], [2.41, 9.98, 6.25], [9.98, 9.42, 0.81], [3.72, 6.81, 9.73], [10.03, 10.29, 4.2], [5.89, 8.35, 5.71], [9.5, 0.95, 2.3], [1.0, 2.44, 2.72], [6.02, 4.9, 4.52], [1.3, 7.93, 4.08], [9.28, 9.53, 9.15], [3.11, 7.24, 6.24], [8.35, 3.73, 5.98], [4.53, 9.2, 0.66], [4.4, 3.69, 0.63], [10.84, 5.88, 2.49]], "Sn": [[5.44, 1.68, 3.85], [10.88, 5.74, 8.78], [2.65, 3.07, 10.91], [0.18, 3.99, 1.87], [10.44, 3.7, 5.8], [5.71, 4.36, 6.4], [2.43, 2.83, 7.3], [0.75, 9.65, 5.13], [4.95, 1.23, 8.25], [8.11, 4.89, 0.26], [5.31, 7.24, 0.09], [7.65, 1.93, 6.76], [10.7, 1.33, 3.84], [8.04, 1.77, 1.16], [4.01, 9.01, 5.62], [6.26, 7.76, 7.65], [7.83, 4.24, 3.9], [10.28, 2.6, 9.23], [7.03, 10.07, 5.6], [4.14, 0.12, 0.11], [1.69, 10.53, 8.26], [5.63, 9.54, 2.45], [8.9, 9.95, 2.56], [10.33, 6.87, 4.28], [10.69, 7.43, 1.13], [2.29, 5.5, 5.7]], "Zn": [[5.61, 3.68, 10.04], [2.45, 6.3, 0.23], [3.91, 4.51, 2.41], [2.65, 1.36, 2.83], [7.58, 6.98, 2.92], [8.4, 7.95, 9.9]]}}, "density": {"method": "The volume that VASP's r²SCAN+rVV10 gave after the learned potential's quench.", "known_error": "It was 4% from the measured density (root mean square) in 45 oxide glasses and dense films.", "g_per_cm3": 6.12}, "thermal_conductivity": {"method": "Calculated by the harmonic theory of Allen and Feldman, in r²SCAN+rVV10 without spin, by our plane-wave PAW DFT code. That relaxed the cell's atoms again at its volume, to 0.003 eV/Å, and found its force constants by perturbation theory, at 500 eV and Γ. They were interpolated to 4×4×4 wavevectors, with the long-ranged forces of the Born charges. A mode's diffusivity sums its couplings to the others by the heat flux, and we gave that sum's delta function a Gaussian's standard deviation of 1.1 meV, which is four spacings of the lower half of the modes. The modes have Bose–Einstein statistics, and the structure is frozen at every temperature. Anharmonicity, the long free paths of sound waves, any electrons' heat and a film's interfaces are left out.", "known_error": "It usually reads low, and it failed its check on films. For about 55 bulk oxide glasses at room temperature, it gave a median 0.8 of the measured value, and 0.65 to 1.1 for eight in ten. About a quarter of those were measured as diffusivities, which we multiplied by our own heat capacities. For 19 oxide and nitride films the median was 0.8 too, but that range was 0.5 to 1.6, and it predicted the changes between one laboratory's films no better than assuming none. In–Zn and In–Ga–Zn oxides read 0.45 to 0.75, and no oxide of Hf or Zr could be checked. Other temperatures are nearly unchecked, and the cold values can be much lower still, as Si₃N₄'s was at 100 K.", "at_300_k_w_per_m_k": 0.736, "along_x_y_and_z_at_300_k_w_per_m_k": [0.685, 0.75, 0.774], "by_temperature_w_per_m_k": {"100 K": 0.402, "150 K": 0.534, "200 K": 0.626, "250 K": 0.691, "300 K": 0.736, "400 K": 0.792, "500 K": 0.823, "600 K": 0.841}}, "dielectric_response": {"method": "Perturbation theory in r²SCAN+rVV10 by our DFT code, on a shifted 2×2×2 mesh, with the ions' part from the harmonic modes at Γ. One soft mode can dominate that part in a cell.", "known_error": "These weren't themselves checked against measurements. In 356 oxide cells both constants were a median 2% above those of a method in VASP, whose static constant erred by about 25% against measured oxides. That one was 1.6 to 1.8 times too high for five of nine films with much La or Zr, and only 0.4 to 0.6 of the four highest measured constants, those of Nb₂O₅, SrTa₂O₆, LaLuO₃ and a bismuth borate.", "electronic_dielectric_constant": 4.11, "static_dielectric_constant": 14.5, "mean_born_charges_e": {"Ge": 3.76, "O": -2.03, "Sn": 4.04, "Zn": 2.25}}, "run_times": ["r²SCAN+rVV10 relaxation, perturbation theory with a field and Allen–Feldman sums in our DFT code (102 atoms): 702 s on 16 vCPUs (AMD EPYC)."]}